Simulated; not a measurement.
{"formula": "RbHgAuSe2", "space_group": "P2/c", "property": "relaxed structure and formation energy", "method": {"name": "r²SCAN+rVV10", "program": "dft"}, "notes": ["A learned potential took the relaxation's first steps, and DFT finished it. No distortion of lower symmetry was looked for, except any that an order of spins or orbitals brings, so the crystal may be unstable against one.", "The values with spin–orbit coupling rest on a further run, with no atom moved. All the others leave it out.", "The hull is built from a list of measured and predicted phases of these elements, in the same method. Most of those were relaxed by a learned potential and then loosely by DFT, which in a few left the potential's cell as it was.", "In our tests the cohesive energies of 22 transition metals missed by 0.4 eV per atom on average, and a compound carries its elements' errors in proportion.", "Our list of phases has no other structure of this formula, so none was compared.", "The gap in r²SCAN+rVV10 is typically 20 to 30% too narrow, by our tests."], "structure": {"cell": {"a": 7.13, "b": 6.034, "c": 7.304, "beta": 107.99}, "sites": [["Rb", "2e", 0, 0.2885, 0.25], ["Hg", "2f", 0.5, 0.0153, 0.25], ["Au", "2b", 0.5, 0.5, 0], ["Se", "4g", 0.2612, 0.2028, 0.9265]], "relaxed_in": "r²SCAN+rVV10", "before_relaxation": {"source": "a calculated one from the Alexandria database", "space_group": "P2/c", "cell": {"a": 7.113, "b": 6.315, "c": 7.635, "beta": 107.2}, "sites": [["Rb", "2e", 0, 0.2913, 0.25], ["Hg", "2f", 0.5, 0.0078, 0.25], ["Au", "2b", 0.5, 0.5, 0], ["Se", "4g", 0.271, 0.2018, 0.9371]]}}, "values": {"formation_energy_eV_per_atom": -0.587, "energy_above_hull_meV_per_atom": 25, "cohesive_energy_eV_per_atom": 2.75, "band_gap_eV": 1.41, "gap_is_direct": false, "least_direct_gap_eV": 1.93, "density_g_per_cm3": 7.12, "volume_Å3_per_atom": 29.89, "magnetic_order": "none", "formation_energy_with_spin_orbit_eV_per_atom": -0.581, "band_gap_with_spin_orbit_eV": 1.39, "least_direct_gap_with_spin_orbit_eV": 1.89, "dimensions_of_bonding": 3, "is_polar": false, "nearest_neighbours_Å": {"Au–Se": 2.42, "Hg–Se": 2.7, "Rb–Se": 3.47}, "neighbours": {"Rb": "6 Se (2 at 3.47, 2 at 3.53 and 2 at 3.62 Å)", "Hg": "4 Se (2 at 2.70 and 2 at 2.77 Å) and 2 Au at 3.45 Å [HgSe₄, with angles of 96, 107, 123 and 130°]", "Au": "2 Se at 2.42 Å (180° apart) and 2 Hg at 3.45 Å", "Se": "1 Au at 2.42 Å, 2 Hg at 2.70 and 2.77 Å and 3 Rb (1 at 3.47, 1 at 3.53 and 1 at 3.62 Å)"}, "shortest_distances_of_other_pairs_Å": {"Au–Au": 3.65, "Hg–Hg": 3.66, "Rb–Au": 3.69, "Rb–Hg": 3.93}, "lowest_mixture_of_other_formulas": [{"formula": "Rb2Hg3Se4", "space_group": "Ibam", "share_of_atoms": 0.6, "formation_energy_eV_per_atom": -0.714, "structure_is_from": "the Materials Project"}, {"formula": "RbAuSe2", "space_group": "P4/mbm", "share_of_atoms": 0.267, "formation_energy_eV_per_atom": -0.691, "structure_is_by_analogy": true}, {"formula": "Au", "share_of_atoms": 0.133}], "energy_above_that_mixture_meV_per_atom": 25}, "notes_on_the_results": {"notes": ["Through its 4 Se, Hg shares edges with 2 Hg. That count leaves out Rb and Au.", "The formation energy is relative to bcc Rb, solid Hg, fcc Au and trigonal Se.", "No moments survive from a start with parallel spins.", "The band gap is indirect, from the zone-boundary point k = (0.5, 0.5, 0) to Γ. The least direct gap lies at a point near k = (0.59, 0.5, −0.34). Here k is in the reciprocal axes of the conventional cell."], "on_the_method": {"known_error": "On compounds with a large volume per atom in our tests, it missed measured formation enthalpies by 0.06 eV per atom and volumes by 1.7% on average. Its competing phases and elements may have used any of our builds. Put on one zero, their energies agreed within 0.13 meV per atom in nine of ten, but about one magnetic run in fifty ended in another state."}}, "run_times": {"relaxation_and_ground_state": ["The learned potential PET-MAD, first guess at the structure, which DFT may not use (10 atoms): 11 s on 4 vCPUs (AMD EPYC).", "r²SCAN+rVV10 single point, 3 runs (10 atoms): from 17 s (36 k-points, spin-polarised) to 35 s (120 k-points) on 4 vCPUs (Intel Xeon), summing to 70 s.", "r²SCAN+rVV10 relaxation (10 atoms, 36 k-points, 6 steps): 19 s on 16 vCPUs (Intel Xeon).", "r²SCAN+rVV10 single point with band energies (10 atoms, 36 k-points, bands at 100 k-points): 17 s on 16 vCPUs (Intel Xeon).", "r²SCAN+rVV10 single point with band energies (10 atoms, 36 k-points, bands at 30 k-points): 20 s on 4 vCPUs (Intel Xeon).", "r²SCAN+rVV10+SOC single point with band energies (10 atoms, 24 k-points, bands at 15 k-points): 22 s on 16 vCPUs (Intel Xeon).", "Together these used 22 vCPU-minutes."]}}